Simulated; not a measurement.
{"formula": "La2Zn2O5", "space_group": "Pnma", "property": "dielectric response", "method": {"name": "r²SCAN perturbation theory, at 0 K", "program": "dft", "known_error": "In our tests against measurements, in r²SCAN, electronic permittivities of main-group and closed-shell compounds were typically 4% too high (65 crystals), and static ones from 20 to 40 were 16% off (20, mostly measured at room temperature)."}, "notes": ["The indices and the reflectance, at normal incidence, hold well below the gap and above the vibrations, and the polarisability is by Clausius and Mossotti's relation. A single permittivity is a mean over directions, and the single index and the reflectance follow from the mean electronic permittivity. The principal indices are listed lowest first, and the birefringence is their spread.", "Tensors have x along a and y in the plane of a and b, and a Born tensor is that of the atom at its site's listed position, with a row for each direction of the field. An element's sites are numbered in the structure's order.", "The listed frequencies are harmonic, at Γ and transverse, with each degenerate set given once. Stability away from Γ wasn't calculated.", "The remaining notes are on the crystal's structure and ground state.", "The gap of an oxide of Zn, Cd, In or tetravalent Sn in r²SCAN is often half the real one."], "values": {"static_permittivity": 24.4, "electronic_permittivity": 4.43, "ionic_permittivity": 20.0, "refractive_index": 2.11, "principal_refractive_indices": [2.091, 2.104, 2.121], "birefringence": 0.03, "reflectance_below_the_gap": 0.127, "electronic_polarisability_Å3_per_formula_unit": 15.9, "static_permittivity_tensor": [[26.9, 0, 0], [0, 23.3, 0], [0, 0, 23.2]], "electronic_permittivity_tensor": [[4.37, 0, 0], [0, 4.5, 0], [0, 0, 4.42]], "born_charges_e": [{"site": "La", "mean": 4.2, "tensor": [[4.07, -0.17, -0.12], [-0.1, 4.27, -0.1], [-0.22, -0.15, 4.25]]}, {"site": "Zn1", "mean": 2.23, "tensor": [[2.27, -0.07, -0.09], [-0.05, 2.02, 0.01], [0.07, -0.01, 2.38]]}, {"site": "Zn2", "mean": 1.99, "tensor": [[1.87, 0, -0.04], [0, 2.27, 0], [-0.07, 0, 1.82]]}, {"site": "O1", "mean": -2.56, "tensor": [[-2.31, 0, 0.15], [0, -3.29, 0], [0.12, 0, -2.1]]}, {"site": "O2", "mean": -2.49, "tensor": [[-2.43, 0.18, -0.19], [0.23, -2.39, -0.45], [-0.19, -0.34, -2.64]]}, {"site": "O3", "mean": -2.54, "tensor": [[-2.55, 0.06, 0.2], [0.1, -2.38, 0.02], [0.24, -0.01, -2.67]]}], "infrared_active_frequencies_cm-1": [43, 85, 87, 99, 100, 101, 113, 121, 121, 133, 143, 161, 161, 164, 176, 190, 193, 211, 217, 225, 251, 258, 260, 263, 267, 272, 277, 285, 297, 310, 313, 329, 400, 432, 448, 458, 489, 516, 517, 538, 542, 559, 562], "permittivity_that_each_adds": [0.32, 0.74, 1.53, 0.56, 0.91, 0.65, 0.21, 0.0, 0.01, 0.01, 0.11, 1.15, 1.51, 0.65, 1.35, 0.02, 0.11, 0.02, 2.08, 0.82, 1.06, 0.08, 0.45, 0.34, 1.34, 0.48, 0.8, 0.34, 0.19, 0.01, 1.32, 0.41, 0.04, 0.03, 0.14, 0.01, 0.0, 0.0, 0.06, 0.08, 0.05, 0.01, 0.0], "other_optical_frequencies_cm-1": [45, 55, 57, 61, 63, 80, 90, 90, 102, 119, 119, 128, 130, 134, 136, 138, 147, 156, 156, 156, 160, 164, 187, 194, 201, 202, 217, 219, 221, 224, 231, 253, 257, 260, 270, 273, 280, 292, 294, 301, 311, 319, 322, 330, 339, 346, 348, 354, 399, 432, 432, 455, 469, 481, 494, 496, 549, 554, 561, 594, 612, 613], "highest_polar_longitudinal_frequency_cm-1": 593}, "structure": {"cell": {"a": 5.545, "b": 15.868, "c": 5.682}, "sites": [["La", "8d", 0.0288, 0.1133, 0.4882], ["Zn", "4a", 0, 0, 0], ["Zn", "4c", 0.0439, 0.25, 0.9487], ["O", "4c", 0.399, 0.25, 0.8775], ["O", "8d", 0.0353, 0.6415, 0.9189], ["O", "8d", 0.2143, 0.5174, 0.2878]], "relaxed_in": "r²SCAN", "starting_structure": "a calculated one from the Alexandria database"}, "ground_state": {"method": "r²SCAN", "program": "dft", "energy_above_hull_meV_per_atom": 52, "magnetic_order": "none"}, "notes_on_the_results": {"notes": ["Of the 20.0 that the ions add to the mean permittivity, 2.08 comes from the vibration at 217 cm⁻¹ (kinetic energy 77% O and 22% Zn). The lowest vibration that adds 0.1 or more is at 43 cm⁻¹ (72% La, 16% Zn and 12% O), and adds 0.32. The polar vibrations' mean frequency, weighted by what each adds and taken over inverse squares, is 139 cm⁻¹.", "The lowest optical vibration's kinetic energy is 72% La, 16% Zn and 12% O, and the highest one's 99% O.", "The structure's symmetry forbids piezoelectricity."]}, "run_times": {"this_property": ["r²SCAN DFPT Γ-point phonons, permittivity and Born charges with their ground state (36 atoms, 32 k-points, further k-points of its own for the field's response): 10 s on one H100 GPU."]}}